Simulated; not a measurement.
{"formula": "Zn3GaB6PO12", "space_group": "R3m", "property": "Seebeck coefficient against doping and temperature", "of": {"carriers": "holes"}, "method": {"name": "Boltzmann equation at a constant relaxation time, on HSE06's bands with spin–orbit coupling, as our own script fitted them to its levels and r²SCAN's", "program": "The DFT code and BoltzTraP2 26.3.1", "known_error": "In our only tests with gaps over 1 eV in r²SCAN, on three oxides and TiCoSb, whose gaps reach 2.2 eV, it fell short of all 14 measured coefficients, typically by a third."}, "notes": ["BoltzTraP2 interpolated the bands from 161 k-points that symmetry leaves distinct, and misses further points near the edges by about 1 meV.", "Each mass is that of one parabolic band with as many holes and the same conductivity or Seebeck coefficient.", "The values without an axis are for grains of all orientations side by side.", "While one sign of carrier conducts, the coefficient depends on how the relaxation time changes with energy, and not on its length. The second set of values has scattering in proportion to the density of states, which in doped crystals missed measurements by more, nearly always falling short, and sometimes had the wrong sign.", "Doping only moves the Fermi level in the static crystal's bands, which is crude at 10²¹ per cm³. Phonon drag and polarons are left out, and whether the crystal can be so doped or so heated isn't calculated.", "The remaining notes are on the crystal's structure and ground state.", "The gap in r²SCAN is typically 20 to 30% too narrow, by our tests."], "caution": "Some of these results are doubtful; see the notes after them.", "values": {"net_doping_per_cm3": [1e+18, 1e+19, 1e+20, 1e+21], "seebeck_coefficient_microvolt_per_K": {"300 K": [785, 587, 388, 187], "600 K": [816, 618, 419, 217], "900 K": [827, 629, 430, 228]}, "seebeck_coefficient_with_scattering_by_density_of_states_microvolt_per_K": {"300 K": [786, 588, 389, 187], "600 K": [812, 614, 415, 212], "900 K": [822, 624, 425, 222]}, "seebeck_coefficient_by_axis_microvolt_per_K": {"a": {"300 K": [784, 586, 387, 186], "600 K": [816, 617, 418, 216], "900 K": [827, 628, 430, 227]}, "c": {"300 K": [802, 603, 404, 201], "600 K": [826, 627, 428, 226], "900 K": [833, 635, 436, 234]}}, "conductivity_over_relaxation_time_1e18_per_ohm_m_s": {"300 K": [0.0075, 0.075, 0.75, 7.2], "600 K": [0.0058, 0.058, 0.58, 5.5], "900 K": [0.0044, 0.044, 0.44, 4.2]}, "conductivity_over_relaxation_time_by_axis_1e18_per_ohm_m_s": {"a": {"300 K": [0.01, 0.1, 1.0, 9.9], "600 K": [0.0079, 0.079, 0.79, 7.5], "900 K": [0.006, 0.06, 0.6, 5.7]}, "c": {"300 K": [0.0018, 0.018, 0.18, 1.8], "600 K": [0.0015, 0.015, 0.15, 1.5], "900 K": [0.0012, 0.012, 0.12, 1.1]}}, "fermi_level_below_the_valence_band_top_eV": {"300 K": [-0.19, -0.13, -0.07, 0.0], "600 K": [-0.41, -0.3, -0.18, -0.05], "900 K": [-0.65, -0.47, -0.3, -0.11]}, "conductivity_mass_in_electron_masses": {"300 K": [3.8, 3.8, 3.8, 3.9], "600 K": [4.9, 4.9, 4.9, 5.1], "900 K": [6.4, 6.4, 6.4, 6.8]}, "seebeck_mass_in_electron_masses": {"300 K": [9.6, 9.6, 9.5, 8.6], "600 K": [6.1, 6.1, 6.0, 5.6], "900 K": [4.4, 4.4, 4.4, 4.1]}, "highest_power_factor_over_relaxation_time_1e10_W_per_m_K2_s": {"300 K": 25, "600 K": 26, "900 K": 22}, "doping_at_that_power_factor_per_cm3": {"300 K": 1e+21, "600 K": 1e+21, "900 K": 1e+21}, "seebeck_coefficient_at_that_power_factor_microvolt_per_K": {"300 K": 187, "600 K": 217, "900 K": 228}, "gap_of_these_bands_eV": 5.73}, "structure": {"cell": {"a": 10.799, "c": 6.58}, "sites": [["Zn", "9b", 0.1115, 0.8885, 0], ["Ga", "3a", 0, 0, 0.4594], ["B", "18c", 0.0835, 0.4147, 0.2781], ["P", "3a", 0, 0, 0.1196], ["O", "9b", 0.0917, 0.9083, 0.5885], ["O", "9b", 0.1906, 0.8094, 0.1999], ["O", "18c", 0.0501, 0.3821, 0.494]], "relaxed_in": "r²SCAN", "starting_structure": "a calculated one from the Materials Project"}, "ground_state": {"method": "r²SCAN", "program": "dft", "energy_above_hull_meV_per_atom": 0, "magnetic_order": "none"}, "notes_on_the_results": {"notes": ["The bands are r²SCAN's, corrected by a fit to HSE06's own levels at 36 k-points. Near the edges the fit misses a point that is left out of it by about 1 meV, on average.", "The bands have a gap of 5.73 eV, against a gap of 4.80 eV in r²SCAN with spin–orbit coupling.", "Within 0.3 eV of their top, the valence bands have maxima at Γ (one valley, shared by 2 bands).", "The highest power factor is sought among the dopings of 10¹⁷ to 10²¹ per cm³ that give the coefficient the carriers' own sign, and leave the Fermi level within 0.5 eV of the gap. At 300, 600 and 900 K it is still rising at one of those limits."]}, "run_times": {"this_property": ["r²SCAN+SOC single point with band energies, 6 runs (23 atoms, 54 k-points): from 13 s (bands at 4 k-points) to 45 s (bands at 62 k-points) on 16 vCPUs (AMD EPYC), summing to 2.9 min.", "Gaussian-process model of a hybrid's correction to the bands, 3 runs: 1 to 2 s each on 4 vCPUs, summing to 5 s.", "HSE06+SOC single point with band energies, 3 runs (23 atoms, 3×3×3 k-mesh, light settings): from 5.0 min (bands at 9 k-points) to 5.7 min (bands at 12 k-points) on 16 vCPUs (AMD EPYC), summing to 16 min.", "BoltzTraP2, band interpolation and Boltzmann transport (23 atoms, 10 bands, 161 irreducible k-points): 5 s on 4 vCPUs (Intel Xeon).", "BoltzTraP2, band interpolation and search for valleys (23 atoms, 10 bands, 161 irreducible k-points): 2 s on 4 vCPUs (Intel Xeon).", "Together these used 4.9 vCPU-hours."]}}